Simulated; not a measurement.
{"series": "A film of tetragonal (P4mm) BaTiO₃ (001), 17 cation planes thick, at the polar bulk's lattice, between Ag(001) electrodes", "what_changes": "the film's endings", "about": "These values are gathered from the members' own records, and the series may have further members that aren't given here. A pair of members is compared in the methods that have both. The methods disagree on it if two put it in opposite orders, each by more than any stated margin, and it's otherwise too close to tell if one is within that margin. Signs are counted likewise. A percentage is null where the mean size is within the margin. Agreement between methods doesn't show that they're right.", "quantities": [{"quantity": "the upward polarisation in the film's middle, as a share of the bulk's at the same strain, after relaxing from the upward state", "methods_and_checks": ["Each is a shorted, periodic stack at 0 K, relaxed in r²SCAN+rVV10 in VASP from one domain, with interfaces that the learned potential PET-MAD proposed. The other methods are single points on that structure. The electrodes are strained onto the film, by amounts and in cells that can differ between members. An alloy is one ordered arrangement. A stack with an electrode of pure Fe, Co or Ni has collinear spin, and any other has no spin, even if it's magnetic. The barriers' changes on switching also miss our mark. Eight are a mean of 0.7 eV (130%) from measured ones, which is worse than guessing no change. SrRuO₃'s screening length on BaTiO₃ is 2.1 and 3.4 times two measured ones. An electrode twice as thick moved two stacks' changes by 0.05 eV (14 and 10%). Faces of nearly the same energy can have very different barriers, and the search can miss a lower one. Between HfO₂, Hf₀.₅Zr₀.₅O₂ and ZrO₂ on one electrode, beyond the usual shift between those films, 30% of the barriers differed by over 0.25 eV (14% of their mean), and the worst by 2.5 eV, which can reverse the change on switching. So such a difference may come from the face that was found, and not from the film or electrode."], "members": [{"member": "ending in BaO", "note": "It has doubts on the k-mesh.", "r²SCAN+rVV10": 0.67}, {"member": "ending in TiO₂", "note": "Polarised upwards: Its polar displacements reverse part of the way across, and point inwards on both sides, so its polarisation and field are only means over two opposed domains. It has doubts on a rough line-up. "}]}, {"quantity": "the electron barrier with the polarisation pointing away from the electrode, where HSE06 was also run in the whole stack, in eV"}, {"quantity": "the electron barrier with the polarisation pointing towards the electrode, where HSE06 was also run in the whole stack, in eV"}]}